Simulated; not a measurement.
{"material": "amorphous Ta₆₃La₃₇ oxide", "nominal_atomic_percent": {"La": 11.82, "O": 68.05, "Ta": 20.13}, "how_its_cells_were_made": "The learned potential PET-MAD-S 1.6 cooled 6 melts of about 100 atoms (starting temperature 4200 to 4500 K) at 93 to 98 K/ps, with its pressure corrected to DFT's, to 45% of their starting temperature, and then to 300 K in a few ps. VASP, in r²SCAN+rVV10 without spin, then relaxed each glass's atoms and volume at 0 K. Springs kept the hot anions from pairing. So fast a quench leaves more disorder than a real glass has, and the composition may really crystallise or unmix.", "cells": 6, "density": {"method": "The volume that VASP's r²SCAN+rVV10 gave after the learned potential's quench.", "known_error": "It was 4% from the measured density (root mean square) in 45 oxide glasses and dense films.", "g_per_cm3": 7.39}, "thermal_conductivity": {"method": "Calculated by the harmonic theory of Allen and Feldman, in r²SCAN+rVV10 without spin, by our plane-wave PAW DFT code. That relaxed each cell's atoms again at its volume, to 0.003 eV/Å, and found its force constants by perturbation theory, at 500 eV and Γ. They were interpolated to 4×4×4 wavevectors, with the long-ranged forces of the Born charges. A mode's diffusivity sums its couplings to the others by the heat flux, and we gave that sum's delta function a Gaussian's standard deviation of 0.98 to 1 meV, which is four spacings of the lower half of the modes. The modes have Bose–Einstein statistics, and the structure is frozen at every temperature. Anharmonicity, the long free paths of sound waves, any electrons' heat and a film's interfaces are left out.", "known_error": "It usually reads low, and it failed its check on films. For about 55 bulk oxide glasses at room temperature, it gave a median 0.8 of the measured value, and 0.65 to 1.1 for eight in ten. About a quarter of those were measured as diffusivities, which we multiplied by our own heat capacities. For 19 oxide and nitride films the median was 0.8 too, but that range was 0.5 to 1.6, and it predicted the changes between one laboratory's films no better than assuming none. In–Zn and In–Ga–Zn oxides read 0.45 to 0.75, and no oxide of Hf or Zr could be checked. Other temperatures are nearly unchecked, and the cold values can be much lower still, as Si₃N₄'s was at 100 K.", "numerical_tests": "In tests on three to fourteen oxide cells each, other k-points, a higher cutoff or HSE06 moved the value at 300 K by under 2%. Twice the atoms moved Al₂O₃'s by 2%, and SiO₂'s by −1 ± 8%. VASP's force constants, with our own sum, agreed within 3% in two cells.", "cautions": ["Some of these results are doubtful; see the notes after them."], "at_300_k_w_per_m_k": 0.671, "its_standard_error_over_the_cells": 0.008, "by_cell_at_300_k_w_per_m_k": {"1": 0.682, "2": 0.662, "3": 0.696, "4": 0.679, "5": 0.639, "6": 0.67}, "thermal_diffusivity_at_300_k_mm2_per_s": 0.303, "by_temperature_w_per_m_k": {"100 K": 0.363, "150 K": 0.482, "200 K": 0.567, "250 K": 0.628, "300 K": 0.671, "400 K": 0.726, "500 K": 0.757, "600 K": 0.776}, "notes_on_the_results": {"cautions": ["In cells 3 and 6, some interpolated modes away from Γ are imaginary, and are left out."]}}, "minimum_thermal_conductivity": {"method": "Cahill and Pohl's formula, for comparison, with the speeds of sound from Voigt's averages of VASP's r²SCAN+rVV10 elastic constants. For those a learned potential proposed how the ions follow a strain.", "known_error": "For about 75 oxides and nitrides, the value at 300 K was a median 1.0 times the measured one, and 0.7 to 1.6 for eight in ten. Such cells' Young's moduli average about a fifth under the measured ones, so the speeds are probably a tenth low.", "longitudinal_and_transverse_speeds_km_per_s": [4.08, 2.1], "at_300_k_w_per_m_k": 0.73, "at_high_temperature_w_per_m_k": 0.78}, "thermodynamics": {"method": "Our harmonic sums over the same r²SCAN+rVV10 modes of our DFT code, at constant volume.", "known_error": "They weren't checked against measurements. They leave out anharmonicity, expansion, the glass transition and the configurational entropy.", "heat_capacity_j_per_g_k": {"100 K": 0.139, "150 K": 0.198, "200 K": 0.242, "250 K": 0.275, "300 K": 0.3, "400 K": 0.332, "500 K": 0.35, "600 K": 0.361}, "vibrational_entropy_at_300_k_j_per_k_and_mole_of_atoms": 22.0, "zero_point_energy_mev_per_atom": 65.7}, "vibrations": {"method": "Our sums over the same harmonic r²SCAN+rVV10 modes and Allen–Feldman diffusivities of our DFT code, with the cells pooled. A participation ratio is 1 where all atoms share a mode's energy equally.", "known_error": "They weren't checked against measurements. In four cells of various glasses, VASP's wavenumbers agreed within about 5 cm⁻¹ (root mean square). So small a cell describes the lowest band poorly, and overstates a localised mode's participation ratio.", "columns": ["per cent of the modes", "their mean diffusivity in mm²/s", "per cent of the conductivity at 300 K", "their mean participation ratio at Γ", "per cent of the infrared intensity at Γ, by the Born charges of every cell"], "by_wavenumber_per_cm": {"0 to 50": [3.0, 0.651, 8.4, 0.23, 0.2], "50 to 100": [10.1, 0.409, 17.7, 0.26, 1.1], "100 to 150": [10.5, 0.34, 15.0, 0.29, 2.7], "150 to 200": [9.5, 0.28, 10.9, 0.37, 4.7], "200 to 250": [8.3, 0.239, 7.7, 0.39, 5.6], "250 to 300": [7.8, 0.272, 8.0, 0.36, 10.7], "300 to 350": [7.1, 0.298, 7.5, 0.34, 10.9], "350 to 400": [6.5, 0.282, 6.1, 0.32, 8.4], "400 to 450": [6.1, 0.244, 4.6, 0.27, 7.3], "450 to 500": [4.6, 0.243, 3.2, 0.22, 6.0], "500 to 550": [3.9, 0.211, 2.1, 0.19, 5.4], "550 to 600": [4.0, 0.224, 2.1, 0.18, 11.0], "600 to 650": [4.6, 0.234, 2.3, 0.2, 10.4], "650 to 700": [4.0, 0.26, 2.0, 0.21, 6.6], "700 to 750": [2.2, 0.271, 1.0, 0.21, 4.0], "750 to 800": [1.9, 0.268, 0.8, 0.18, 1.7], "800 to 850": [2.5, 0.136, 0.5, 0.15, 1.5], "850 to 900": [2.2, 0.08, 0.2, 0.11, 1.0], "900 to 950": [1.1, 0.045, 0.1, 0.06, 0.8]}}, "dielectric_response": {"method": "Perturbation theory in r²SCAN+rVV10 by our DFT code, on a shifted 2×2×2 mesh, with the ions' part from the harmonic modes at Γ. One soft mode can dominate that part in a cell, so these are medians over every cell.", "known_error": "These weren't themselves checked against measurements. In 356 oxide cells both constants were a median 2% above those of a method in VASP, whose static constant erred by about 25% against measured oxides. That one was 1.6 to 1.8 times too high for five of nine films with much La or Zr, and only 0.4 to 0.6 of the four highest measured constants, those of Nb₂O₅, SrTa₂O₆, LaLuO₃ and a bismuth borate.", "electronic_dielectric_constant": 4.22, "static_dielectric_constant": 21.0, "mean_born_charges_e": {"La": 4.35, "O": -2.46, "Ta": 5.74}}, "run_times": ["r²SCAN+rVV10 relaxation, perturbation theory with a field and Allen–Feldman sums in our DFT code, 6 runs (100 to 101 atoms): 561 to 785 s each on 16 vCPUs (AMD EPYC)."]}